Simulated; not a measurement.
{"formula": "CeYBr5", "space_group": "P2_1/m", "property": "band gap", "method": {"name": "HSE06, without phonons or spin–orbit coupling", "program": "dft", "known_error": "We have no test on such magnets, and in our tests on 44 magnetic insulators of 3d metals HSE06 missed the measured gap by 0.7 eV on average."}, "notes": ["The least direct gap is taken within one spin.", "HSE06's band edges were sought on its k-mesh, at points where the ground state's bands lie at or near their edges, and where its own levels pointed to a narrower gap. So a place that symmetry doesn't fix is usually taken from those bands, and is only rough.", "Coordinates of k are in the reciprocal axes of the conventional cell.", "The remaining notes are on the crystal's structure and ground state.", "r²SCAN leaves the 4f electron of trivalent Ce at the Fermi level, which can make an insulator a metal. A partly filled 4f shell has several states in r²SCAN, and a calculation can end in one that is up to 0.1 eV per atom above the lowest.", "r²SCAN+rVV10 can choose the wrong magnetic order, or give one to a crystal that really has none."], "caution": "The crystal's structure or ground state is in some doubt; see the notes after the results.", "structure": {"cell": {"a": 7.733, "b": 4.109, "c": 13.222, "beta": 88.99}, "sites": [["Ce", "2e", 0.0684, 0.25, 0.164], ["Y", "2e", 0.5789, 0.25, 0.655], ["Br", "2e", 0.1624, 0.25, 0.9314], ["Br", "2e", 0.3137, 0.25, 0.4883], ["Br", "2e", 0.6584, 0.25, 0.2809], ["Br", "2e", 0.644, 0.25, 0.8694], ["Br", "2e", 0.9505, 0.25, 0.6676]], "relaxed_in": "r²SCAN+rVV10", "starting_structure": "a calculated one from the Alexandria database"}, "values": {"band_gap_eV": 0.7, "gap_type": "between opposite spins", "valence_top_at": "near k = (0.02, 0.3, −0.38)", "conduction_bottom_at": "Γ", "least_direct_gap_eV": 1.1, "least_direct_gap_at": "zone-boundary point k = (0.5, 0, 0.5)"}, "ground_state": {"method": "r²SCAN+rVV10", "program": "dft", "energy_above_hull_meV_per_atom": 0, "band_gap_eV": 0.33, "magnetic_order": "ferromagnetic", "kind_of_order_is_decided_in_this_method": false}, "notes_on_the_results": {"notes": ["The valence top is in the majority spin, and the conduction bottom in the other.", "The remaining notes are on the crystal's structure and ground state.", "The crystal's strongest bonds, judged by their lengths, formed layers before its relaxation, and now form a three-dimensional network.", "The magnetic order is undecided, since the lowest states are too close to rank with confidence.", "A distortion to a lower symmetry shifts atoms by up to 0.02 Å, which is averaged out in the structure that is given."]}, "run_times": {"this_property": ["HSE06 single point with band energies, 2 runs (14 atoms, 20 k-points, bands at 9 k-points, spin-polarised): 11 to 30 min each on 16 vCPUs.", "PBEsol+U single point, 2 runs (14 atoms, 6 k-points, spin-polarised): 30 s to 3.4 min each on 4 vCPUs (Intel Xeon).", "PBEsol+U search for the lowest filling of the orbitals (14 atoms, 6 k-points, spin-polarised, light settings): 83 s on 4 vCPUs (Intel Xeon).", "Together these used 11 vCPU-hours."]}}